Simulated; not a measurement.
{"formula": "NbCo", "space_group": "Cmcm", "property": "orbital make-up of the electronic states", "method": {"name": "r²SCAN, with Löwdin's projections of the states", "program": "our DFT code", "known_error": "In our tests on 61 crystals, our DFT code and VASP agreed within 0.05 eV on a centre and 1 point on a share nine times in ten, but another choice of orbitals often changes a share by 10 to 60% of itself, and typically moves a centre by 0.1 eV, or by 0.3 for an early metal's d and 0.7 for a metal's p."}, "notes": ["Our DFT code projects the states on free atoms' orbitals, made orthogonal by Löwdin's method, and our own script averages over energy, so counts and shares are approximate.", "A shell's centre is the mean energy of the middle 80% of its filled states, over all its element's atoms, and its marks are the means around their 10% and 90% points. Its count includes its share of the bonds, so a formally empty shell has one too.", "Energies are from the Fermi level, and states are counted down to −12 eV, or −17 for Nb 4d. A shell may have gaps between its marks, so its centre is a mean and needn't be a level. Weight in a distant band can pull a mark far out, and the centre too.", "Densities of states are of both spins, and are converged to about 5%, except beside narrow peaks and in dips. Those at the Fermi level are averaged over about 0.1 eV, so beside a steep edge they take in its tail.", "The rest of the states lies in shells that aren't named, such as most elements' outer s, or in no orbital, as between the atoms. Most metals' empty p shells aren't projected on, so their neighbours' counts and shares take in part of that weight.", "The remaining notes are on the crystal's structure and ground state.", "r²SCAN puts the magnetic metals Cr, Fe and Co too low in energy beside many of their compounds, so one that has been made can seem unstable, most of all where that element is among its competing phases.", "r²SCAN can give a metal moments that are too large, or that the real one lacks, and can choose the wrong order."], "structure": {"cell": {"a": 2.975, "b": 9.523, "c": 4.054}, "sites": [["Nb", "4c", 0, 0.1424, 0.25], ["Co", "4c", 0, 0.4124, 0.25]], "relaxed_in": "r²SCAN", "starting_structure": "a calculated one from the Alexandria database"}, "values": {"filled_shells": {"Nb 4d": {"electrons_per_atom": 4.3, "centre_eV": -2.77, "lower_mark_eV": -4.7, "upper_mark_eV": -0.8}, "Co 3d": {"electrons_per_atom": 7.8, "centre_eV": -2.52, "lower_mark_eV": -4.1, "upper_mark_eV": -1.2}}, "states_at_the_fermi_level_per_eV_per_atom": 0.41, "mean_states_per_eV_per_atom_in_ranges_from_the_fermi_level": {"−1.5 to 0 eV": 0.92, "−0.3 to 0 eV": 0.36, "0 to 0.3 eV": 0.85, "0 to 1.5 eV": 1.1}, "shares_at_the_fermi_level_percent": {"Nb 4d": 56, "Co 3d": 34, "the rest": 10}, "states_at_the_fermi_level_per_eV_per_atom_of_its_element": {"Nb 4d": 0.46, "Co 3d": 0.28}}, "ground_state": {"method": "r²SCAN", "program": "our DFT code", "energy_above_hull_meV_per_atom": 69, "magnetic_order": "antiferromagnetic"}, "notes_on_the_results": {"notes": ["Within 1.5 eV of the Fermi level the density of states, per eV and atom and averaged over about 0.1 eV, is highest (1.94) at the lower end of that range. Within 1.5 eV of the Fermi level it is lowest (0.35) at −0.10 eV.", "The remaining notes are on the crystal's structure and ground state.", "The crystal lies 69 meV per atom above another structure of this formula, one built by analogy with a form of NbRh, in space group Pm-3m."]}, "run_times": {"this_property": ["Our DFT code, r²SCAN single point with density of states (4 atoms, 1,296 k-points, 8,464-point k-mesh for the density of states, spin-polarised): 70 s on 16 vCPUs (AMD EPYC)."]}}